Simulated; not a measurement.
{"formula": "C26H24N2NiO2S4", "space_group": "P-1", "property": "band gap under pressure", "method": {"name": "r²SCAN+rVV10, from cells of slightly less and more volume with the shape and atoms relaxed, at 0 K", "program": "dft", "known_error": "In our tests of r²SCAN on nine mostly stiff crystals without moments, the gap's dE/d ln V was on average 1.0 eV from the measured one and its dE/dP 7 meV per GPa, though a soft crystal's error per GPa can be many times that."}, "notes": ["Its molecules, chains or layers are only weakly bound to one another, so the modulus, and any slope per GPa, is rough."], "caution": "Some of these results are doubtful; see the notes after them.", "values": {"gap_slope_with_pressure_meV_per_GPa": -20.4, "gap_slope_with_log_volume_eV": 0.23, "least_direct_gap_slope_with_log_volume_eV": 0.24, "hydrostatic_bulk_modulus_GPa": 11.4}, "structure": {"cell": {"a": 6.106, "b": 6.628, "c": 15.101, "alpha": 79.1, "beta": 84.43, "gamma": 86.52}, "sites": [["N", "2i", 0.4552, 0.7724, 0.1432], ["H", "2i", 0.0259, 0.7266, 0.3415], ["H", "2i", 0.0748, 0.6508, 0.506], ["H", "2i", 0.1046, 0.5138, 0.8267], ["H", "2i", 0.1574, 0.7722, 0.6621], ["H", "2i", 0.1473, 0.8718, 0.1931], ["H", "2i", 0.2595, 0.167, 0.394], ["H", "2i", 0.259, 0.6279, 0.0694], ["H", "2i", 0.2549, 0.175, 0.5515], ["H", "2i", 0.305, 0.0972, 0.7151], ["H", "2i", 0.3554, 0.0498, 0.1813], ["H", "2i", 0.4342, 0.6984, 0.5594], ["H", "2i", 0.5057, 0.4898, 0.1004], ["Ni", "1a", 0, 0, 0], ["C", "2i", 0.0068, 0.7076, 0.6958], ["C", "2i", 0.0201, 0.4259, 0.2184], ["C", "2i", 0.183, 0.749, 0.3653], ["C", "2i", 0.2103, 0.7068, 0.4574], ["C", "2i", 0.1968, 0.2595, 0.3345], ["C", "2i", 0.2384, 0.464, 0.2024], ["C", "2i", 0.3192, 0.8877, 0.2039], ["C", "2i", 0.3563, 0.8211, 0.3026], ["C", "2i", 0.3668, 0.5834, 0.1243], ["C", "2i", 0.3658, 0.1506, 0.9046], ["C", "2i", 0.412, 0.7348, 0.4877], ["C", "2i", 0.413, 0.197, 0.5746], ["C", "2i", 0.4402, 0.1547, 0.6666], ["O", "2i", 0.3493, 0.3605, 0.2732], ["S", "2i", 0.2129, 0.2589, 0.9868], ["S", "2i", 0.2468, 0.9285, 0.8942]], "relaxed_in": "r²SCAN+rVV10", "starting_structure": "a measured one from the Crystallography Open Database"}, "ground_state": {"method": "r²SCAN+rVV10", "program": "dft", "energy_above_hull_meV_per_atom": 216, "band_gap_eV": 1.8, "magnetic_order": "none"}, "notes_on_the_results": {"notes": ["With 2% less and more volume (steps of 0.02 in ln V), and the shape and atoms relaxed, the pressure changes by +0.25 and −0.21 GPa, which is a bulk modulus of 11.4 GPa. Each 1% of volume changes a by 0.48%, b by 0.39% and c by 0.10%, and the angles too.", "The r²SCAN+rVV10 gap changes by −5 meV when squeezed and by +4 meV when stretched, so dE/d ln V is 0.23 eV and dE/dP is −20.4 meV per GPa.", "The least direct gap changes by −5 meV when squeezed and by +5 meV when stretched, so its dE/d ln V is 0.24 eV and its dE/dP is −20.8 meV per GPa.", "A slope of under 1 eV in the volume is within the method's error, so even its sign is unsure.", "The remaining notes are on the crystal's structure and ground state.", "The crystal's relaxation moved far from the starting structure.", "Its volume ends 9% smaller than in the measured structure from which it began. The calculation leaves out thermal and zero-point expansion.", "In our tests on crystals of molecules, so narrow a gap in r²SCAN+rVV10 was typically 40 to 50% narrower than HSE06's."]}, "run_times": {"this_property": ["r²SCAN+rVV10 relaxation in a fixed cell, 11 runs (59 atoms, 72 k-points): from 49 s (4 steps) to 3.4 min (10 steps) on 16 vCPUs (Intel Xeon), summing to 23 min.", "r²SCAN+rVV10 single point with band energies, 3 runs (59 atoms, 18 k-points, bands at 44 k-points): 28 to 46 s each on 16 vCPUs (Intel Xeon), summing to 1.7 min.", "Together these used 6.5 vCPU-hours."]}}